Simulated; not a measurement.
{"formula": "MgAuF5", "space_group": "P-1", "property": "lattice thermal conductivity", "of": {"temperature_K": 300}, "method": {"name": "the phonons' Boltzmann equation with three-phonon, four-phonon and isotope scattering, and wave-like tunnelling between branches, on forces from r²SCAN", "program": "The DFT code, phono3py 4.13 and FourPhonon 1.3, with our own scripts for the force constants", "known_error": "In our test of r²SCAN near 300 K on 44 crystals that are bonded in three dimensions, it lay typically 13% above single crystals' measured values and 50% above polycrystals', and one in ten was off by a factor of 2."}, "notes": ["The crystal is taken as perfectly ordered, and any mixing of its elements on one kind of site, as in a solid solution, would usually lower the conductivity, and greatly if their masses differ widely.", "The conductivity is a mean over directions, for the perfect lattice as it is at 0 K, whether or not that survives to this temperature.", "The force constants were fitted to the forces in 206 randomly displaced supercells, with Born charges found by perturbation theory with r²SCAN.", "The strongest bonds set the cubic forces' share, which says little of a loosely held atom.", "The carriers' medians are weighted by the heat that each mode carries, and that of the free path needn't be the product of the other two. These medians follow whichever modes still carry the heat, so more scattering can raise them.", "The carriers' speed along a direction is only its part that way, and the figures that name no direction are of the mean.", "Branches are counted from the lowest at each wavevector.", "The phonons' mesh has 1,815 wavevectors, and a listed mode's share of the heat is that of all its equivalent wavevectors together. The modes nearest Γ also stand for the longer waves that the mesh misses, so their shares, and those of the lowest frequencies, depend on the mesh.", "Tunnelling between branches is in the conductivity, and is left out of the shares of the heat and of the medians.", "An element's sites are numbered in the order in which the structure lists them.", "Wavevectors q are in the reciprocal axes of the conventional cell.", "The values leave out spin–orbit coupling.", "The remaining notes are on the crystal's structure and ground state.", "In our tests on compounds of Rh, Ir, Pd, Pt or Au with oxygen or a halogen, the gap in r²SCAN was typically 30 to 50% narrower than HSE06's, which may itself be too wide."], "values": {"conductivity_W_per_m_K": 4.4, "conductivity_by_axis_W_per_m_K": {"a": 5.1, "b": 4.6, "c": 4.6}, "principal_conductivities_W_per_m_K": [2.6, 4.5, 6.0], "isotopically_pure_conductivity_W_per_m_K": 4.4, "conductivity_in_100_nm_grains_W_per_m_K": 3.6, "conductivity_by_axis_within_one_100_nm_grain_W_per_m_K": {"a": 4.3, "b": 3.7, "c": 3.8}, "frequency_below_which_heat_is_carried_in_100_nm_grains_cm-1": {"50%": 65, "90%": 346}, "percent_of_heat_by_the_lowest_three_branches_in_100_nm_grains": 62, "lattice_thermal_diffusivity_mm2_per_s": 1.7, "isochoric_heat_capacity_MJ_per_m3_K": 2.5, "heat_carriers": {"median_free_path_nm": 12, "median_speed_km_per_s": 2.3, "median_lifetime_ps": 5.8, "percent_of_heat_capacity_that_carries_half_the_heat": 3.1}, "heat_carriers_along_the_best_direction": {"median_speed_km_per_s": 2.1, "median_lifetime_ps": 6.9, "percent_of_heat_capacity_that_carries_half_the_heat": 1.6}, "heat_carriers_along_the_worst_direction": {"median_speed_km_per_s": 1.4, "median_lifetime_ps": 4.6, "percent_of_heat_capacity_that_carries_half_the_heat": 2.8}, "frequency_below_which_heat_is_carried_cm-1": {"50%": 55, "90%": 320}, "percent_of_heat_by_frequency_cm-1": {"0 to 50": 44, "50 to 100": 27, "100 to 150": 5, "150 to 200": 5, "200 to 250": 4, "250 to 300": 4, "300 to 350": 3, "350 to 400": 3, "400 to 450": 2, "over 450": 3}, "percent_of_heat_by_branch": {"1": 22, "2": 25, "3": 21, "4": 3, "5": 2, "6": 2, "7 to 21": 24}, "modes_that_carry_the_most_heat": [{"branch": 3, "at": "q = (0, 1/11, 0)", "equivalent_wavevectors": 2, "frequency_cm-1": 19, "speed_km_per_s": 4.4, "lifetime_ps": 45, "percent_of_heat": 2.0}, {"branch": 3, "at": "q = (0, 0, 1/11)", "equivalent_wavevectors": 2, "frequency_cm-1": 21, "speed_km_per_s": 4.4, "lifetime_ps": 33, "percent_of_heat": 1.3}, {"branch": 3, "at": "q = (1/15, −1/11, 0)", "equivalent_wavevectors": 2, "frequency_cm-1": 30, "speed_km_per_s": 4.0, "lifetime_ps": 24, "percent_of_heat": 0.9}, {"branch": 1, "at": "q = (1/15, 0, 0)", "equivalent_wavevectors": 2, "frequency_cm-1": 7, "speed_km_per_s": 2.0, "lifetime_ps": 99, "percent_of_heat": 0.9}, {"branch": 2, "at": "q = (0, 1/11, 0)", "equivalent_wavevectors": 2, "frequency_cm-1": 17, "speed_km_per_s": 3.7, "lifetime_ps": 27, "percent_of_heat": 0.8}, {"branch": 2, "at": "q = (0, 0, 1/11)", "equivalent_wavevectors": 2, "frequency_cm-1": 18, "speed_km_per_s": 3.6, "lifetime_ps": 31, "percent_of_heat": 0.8}, {"branch": 3, "at": "q = (1/15, 0, −1/11)", "equivalent_wavevectors": 2, "frequency_cm-1": 31, "speed_km_per_s": 4.1, "lifetime_ps": 21, "percent_of_heat": 0.7}, {"branch": 3, "at": "q = (1/15, 0, 0)", "equivalent_wavevectors": 2, "frequency_cm-1": 28, "speed_km_per_s": 4.0, "lifetime_ps": 20, "percent_of_heat": 0.7}], "heat_capacity_weighted_anharmonic_linewidth_percent_of_frequency": 3.7, "cubic_forces_at_classical_thermal_displacements_percent_of_harmonic": 18, "four_phonon_percent_of_heat_carrying_phonons_scattering": 13, "tunnelling_percent_of_conductivity": 8}, "structure": {"cell": {"a": 3.807, "b": 4.985, "c": 5.4, "alpha": 91.22, "beta": 97.67, "gamma": 109.53}, "sites": [["Mg", "1a", 0, 0, 0], ["Au", "1g", 0, 0.5, 0.5], ["F", "1d", 0.5, 0, 0], ["F", "2i", 0.14, 0.3629, 0.8157], ["F", "2i", 0.1842, 0.2353, 0.3363]], "relaxed_in": "r²SCAN", "starting_structure": "a calculated one, made by putting other elements into a structure from the Materials Project or the Crystallography Open Database and relaxing it with the learned potential PET-OMat"}, "ground_state": {"method": "r²SCAN", "program": "dft", "energy_above_hull_meV_per_atom": 17, "magnetic_order": "none"}, "notes_on_the_results": {"notes": ["The direction of the lowest principal value lies 34° from the normal to a and c.", "The conductivity would be 15% higher without four-phonon scattering, and 2% lower in the relaxation-time approximation.", "Our own correction for the longest sound waves, which phono3py's mesh samples poorly, gives 7% of the conductivity.", "The grains' walls are taken to scatter every phonon. The conductivity in grains includes 0.33 W/(m K) of tunnelling, which was calculated again with the walls' scattering added to the modes' widths. The values by axis within one grain include tunnelling.", "Tunnelling isn't calculated again for the mean values without four-phonon scattering and with one isotope of each element, but is held at 0.33 W/(m K).", "By the fitted force constants, the lowest optical mode at Γ is 125 cm⁻¹, with 100% of its kinetic energy on F (61% on F3 and 39% on F2); and the lowest mode of the waves that double the cell, at q = (1/2, 0, 0), is 43 cm⁻¹, moving the atoms mostly along c, with 70% of its kinetic energy on Au and 25% on F (14% on F2 and 10% on F3). A mode can be low because its atoms are heavy, so these shares needn't show which atom is held most loosely.", "A separate calculation of its harmonic spectrum, by frozen waves, found no imaginary mode at its own wavevectors."]}, "run_times": {"this_property": ["Drawing of randomly displaced supercells: 1 s on 4 vCPUs (Intel Xeon).", "r²SCAN single point, 210 runs: from 4 s (21 atoms, 2×2×2 k-mesh) to 21 s (35 atoms, 16 k-points) on 4 vCPUs (AMD EPYC), summing to 39 min.", "r²SCAN DFPT permittivity and Born charges with their ground state (7 atoms, 168 k-points, further k-points of its own for the field's response): 17 s on 16 vCPUs (AMD EPYC).", "phono3py and FourPhonon, phonon Boltzmann transport with three-phonon scattering and randomly sampled four-phonon processes, after a fit of force constants to given forces (7 atoms, 1,815 three-phonon q-points): 12 min on 16 vCPUs (AMD EPYC).", "Together these used 6.0 vCPU-hours."]}}